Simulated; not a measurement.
{"formula": "C8H16N2O6", "space_group": "P2_1/c", "property": "electric field gradients and quadrupole couplings", "method": {"name": "r²SCAN+rVV10", "program": "dft", "known_error": "In our tests on 74 crystals, 83 quadrupole couplings of various elements lay typically 10% from the measured ones, and within 25% four times in five, though small ones can be far off."}, "notes": ["The gradients are for atoms at rest. Vzz is the tensor's principal value of largest size. A coupling is the size of eQVzz/h, for the isotope's tabulated quadrupole moment Q (Stone, IAEA, INDC(NDS)-0833, 2021). A site's number counts its element's sites in the structure's order.", "Our tests had no ²H, and no ¹⁴N in a molecule. Where water or a CH₃, NH₃ or NH₄ group turns, a measured coupling is an average, and can be far smaller.", "The remaining notes are on the crystal's structure and ground state.", "In a crystal of molecules, the gap in r²SCAN+rVV10 was typically 35 to 45% narrower than by G₀W₀ in our tests."], "caution": "Some of these results are doubtful; see the notes after them.", "structure": {"cell": {"a": 8.348, "b": 6.838, "c": 10.073, "beta": 119.94}, "sites": [["C", "4e", 0.0099, 0.1098, 0.0751], ["C", "4e", 0.1427, 0.5103, 0.5559], ["C", "4e", 0.3314, 0.0553, 0.4969], ["C", "4e", 0.4516, 0.2052, 0.4782], ["H", "4e", 0.1234, 0.6691, 0.2518], ["H", "4e", 0.1308, 0.0323, 0.6907], ["H", "4e", 0.2254, -0.003, 0.3871], ["H", "4e", 0.2628, 0.1199, 0.554], ["H", "4e", 0.3668, 0.1774, 0.9026], ["H", "4e", 0.3639, 0.7188, 0.1009], ["H", "4e", 0.4466, 0.7304, 0.4126], ["H", "4e", 0.4604, 0.0645, 0.2973], ["O", "4e", 0.0211, 0.2402, 0.1665], ["O", "4e", 0.1902, 0.596, 0.2115], ["O", "4e", 0.3155, 0.5256, 0.6229], ["N", "4e", 0.4456, 0.6121, 0.0909]], "relaxed_in": "r²SCAN+rVV10", "starting_structure": "a measured one from the Crystallography Open Database"}, "values": {"sites": {"C1": {"Vzz_1e21_V_per_m2": 3.5, "asymmetry": 0.46}, "C2": {"Vzz_1e21_V_per_m2": 3.57, "asymmetry": 0.55}, "C3": {"Vzz_1e21_V_per_m2": 3.56, "asymmetry": 0.29}, "C4": {"Vzz_1e21_V_per_m2": 3.68, "asymmetry": 0.38}, "H1": {"Vzz_1e21_V_per_m2": 3.69, "asymmetry": 0.13, "isotope": "2H", "quadrupole_coupling_size_MHz": 0.255, "highest_NQR_line_MHz": 0.2}, "H2": {"Vzz_1e21_V_per_m2": 3.57, "asymmetry": 0.15, "isotope": "2H", "quadrupole_coupling_size_MHz": 0.247, "highest_NQR_line_MHz": 0.194}, "H3": {"Vzz_1e21_V_per_m2": 2.68, "asymmetry": 0.06, "isotope": "2H", "quadrupole_coupling_size_MHz": 0.185, "highest_NQR_line_MHz": 0.142}, "H4": {"Vzz_1e21_V_per_m2": 2.77, "asymmetry": 0.06, "isotope": "2H", "quadrupole_coupling_size_MHz": 0.191, "highest_NQR_line_MHz": 0.146}, "H5": {"Vzz_1e21_V_per_m2": 2.64, "asymmetry": 0.08, "isotope": "2H", "quadrupole_coupling_size_MHz": 0.183, "highest_NQR_line_MHz": 0.141}, "H6": {"Vzz_1e21_V_per_m2": 2.59, "asymmetry": 0.04, "isotope": "2H", "quadrupole_coupling_size_MHz": 0.179, "highest_NQR_line_MHz": 0.136}, "H7": {"Vzz_1e21_V_per_m2": 2.52, "asymmetry": 0.07, "isotope": "2H", "quadrupole_coupling_size_MHz": 0.174, "highest_NQR_line_MHz": 0.134}, "H8": {"Vzz_1e21_V_per_m2": 2.02, "asymmetry": 0.04, "isotope": "2H", "quadrupole_coupling_size_MHz": 0.14, "highest_NQR_line_MHz": 0.106}, "O1": {"Vzz_1e21_V_per_m2": -13.0, "asymmetry": 0.56, "isotope": "17O", "quadrupole_coupling_size_MHz": 8.03, "highest_NQR_line_MHz": 2.28}, "O2": {"Vzz_1e21_V_per_m2": -13.8, "asymmetry": 0.81, "isotope": "17O", "quadrupole_coupling_size_MHz": 8.51, "highest_NQR_line_MHz": 2.32}, "O3": {"Vzz_1e21_V_per_m2": -11.4, "asymmetry": 0.76, "isotope": "17O", "quadrupole_coupling_size_MHz": 7.07, "highest_NQR_line_MHz": 1.94}, "N": {"Vzz_1e21_V_per_m2": -2.85, "asymmetry": 0.85, "Vzz_axis": "at 40° to the line to its nearest atom, an H", "isotope": "14N", "quadrupole_coupling_size_MHz": 1.41, "highest_NQR_line_MHz": 1.36}}}, "ground_state": {"method": "r²SCAN+rVV10", "program": "dft", "energy_above_hull_meV_per_atom": 173, "magnetic_order": "none"}, "notes_on_the_results": {"notes": ["By Löwdin's projections, N's p orbital along the axis of Vzz holds 1.43 electrons, and the two across it 1.27 each on average. These counts move charge from anions to cations, so they compare only between sites with like neighbours, and to about 0.03 electron. In our tests an imbalance of under 0.2 electron followed the gradient poorly.", "Where the asymmetry is near 1, Vzz's sign and axis say little."]}, "run_times": {"this_property": ["r²SCAN+rVV10 single point with electric field gradients (64 atoms, 72 k-points): 19 s on 16 vCPUs (Intel Xeon).", "r²SCAN+rVV10 single point (64 atoms, 72 k-points): 31 s on 16 vCPUs (Intel Xeon).", "Together these used 13 vCPU-minutes."]}}